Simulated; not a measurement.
{"formula": "La6WO12", "space_group": "R-3", "property": "surface energy and band edges", "of": {"face": "(1 1 -2 0)", "termination": "La, with O at 0.24 Å beneath it as cut"}, "method": {"name": "r²SCAN on a slab, with HSE06 for the band edges that are marked so", "program": "dft", "known_error": "In our tests on ten faces, ionisation energies were on average 0.4 eV off in HSE06 and 0.8 in r²SCAN, and up to 1.1 and 1.7 too low (MgO), and seven faces' affinities 0.3 and 0.4 eV off on average, and up to 0.9 and 1.2; the surface energy is untested."}, "notes": ["The band edges are the crystal's own, and leave out the face's states in the gap.", "The cut breaks 20.3 La–O (2.37 to 2.77 Å) bonds per nm², for the two new faces together.", "The slab is bare and stoichiometric. A learned potential (PET-OMat) chose its cut and starting positions, from which r²SCAN relaxed it, with its middle held. A reconstruction may have been missed.", "The values leave out spin–orbit coupling.", "The remaining notes are on the crystal's structure and ground state.", "In a wide-gap oxide of Ti, V, Nb, Ta, Mo or W, the gap in r²SCAN is typically 0 to 15% below the measured edge of absorption, by our tests."], "caution": "Some of these results are doubtful; see the notes after them.", "structure": {"cell": {"a": 10.305, "c": 9.935}, "sites": [["La", "18f", 0.0477, 0.2561, 0.6487], ["W", "3a", 0, 0, 0], ["O", "18f", 0.0371, 0.2277, 0.4045], ["O", "18f", 0.04, 0.175, 0.8937]], "relaxed_in": "r²SCAN", "starting_structure": "a calculated one from the Alexandria database", "slab": {"atoms": 57, "thickness_A": 15.5, "surface_cell": {"a": 6.81, "b": 8.9, "gamma": 102.8}}}, "values": {"surface_energy_J_per_m2": 0.96, "ionisation_energy_eV": 3.92, "electron_affinity_eV": 0.33, "ionisation_energy_hse06_eV": 4.51, "electron_affinity_hse06_eV": -0.08, "gap_at_face_eV": 3.05, "empty_surface_states_below_conduction_bottom_eV": 0.54, "tensile_surface_stress_averaged_over_directions_N_per_m": 1.4, "outer_atoms_move_out_from_slab_middle_A": {"La": -0.15}}, "ground_state": {"method": "r²SCAN", "program": "dft", "energy_above_hull_meV_per_atom": 0, "magnetic_order": "none"}, "notes_on_the_results": {"notes": ["The lowest of the face's empty states lies only 0.87 eV under the vacuum level, and so may reach well outside the face.", "The surface stress isn't converged with thickness: a thinner slab gives 1.1 N/m."]}, "run_times": {"this_property": ["The learned potential PET-OMat, first guess at the structure, which DFT may not use (19 atoms): 11 s on 4 vCPUs (AMD EPYC).", "The learned potential PET-OMat, screening and relaxations of candidate slabs, 3 runs (at most 128 atoms): from 2.1 min (1 face) to 8.1 min (15 faces) on 16 vCPUs (AMD EPYC), summing to 14 min.", "r²SCAN relaxation in a fixed cell, 6 runs (cell with vacuum): from 25 s (38 atoms, 6 k-points, 9 steps) to 3.4 min (171 atoms, 3 k-points, 10 steps) on 16 vCPUs (AMD EPYC), summing to 7.6 min.", "r²SCAN single point, 8 runs (cell with vacuum): from 16 s (38 atoms, 9 k-points) to 76 s (171 atoms, 3 k-points) on 16 vCPUs (AMD EPYC), summing to 5.0 min.", "r²SCAN single point, 4 runs: from 10 s (19 atoms, 32 k-points) to 36 s (38 atoms, 4 k-points, cell with vacuum) on 4 vCPUs (AMD EPYC), summing to 82 s.", "r²SCAN single point with band energies, 3 runs (cell with vacuum): from 48 s (114 atoms, 4 k-points, bands at 6 k-points) to 3.6 min (171 atoms, 3 k-points, bands at 11 k-points) on 16 vCPUs (AMD EPYC), summing to 5.3 min.", "r²SCAN single point with band energies (19 atoms, 3×3×3 k-mesh, bands at 1 k-point): 8 s on 4 vCPUs (AMD EPYC).", "HSE06 single point with band energies (19 atoms, 3×3×3 k-mesh, bands at 3 k-points): 22 s on 16 vCPUs (AMD EPYC).", "HSE06 single point, 2 runs (4 k-points, cell with vacuum): 9.1 min (38 atoms) and 46 min (76 atoms) on 16 vCPUs (AMD EPYC).", "HSE06 single point (114 atoms, 2 k-points, cell with vacuum): 2.6 h on 32 vCPUs (Intel Xeon).", "Together these used 106 vCPU-hours.", "These runs were for 3 cuts of its faces together."]}}